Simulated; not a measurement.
{"material": "Ruddlesden–Popper Ca₃Zr₂O₇, as a (001) film at +2% biaxial strain", "wanted": "its permittivity, soft modes and gap, as a capacitor's dielectric", "series": ["Ruddlesden–Popper A₃Zr₂O₇, as a (001) film at +2% biaxial strain: A changes", "Ruddlesden–Popper Ca₃M₂O₇, as a (001) film at +2% biaxial strain: M changes", "Ruddlesden–Popper Caₙ₊₁ZrₙO₃ₙ₊₁, as a (001) film at +2% biaxial strain: n changes", "Ruddlesden–Popper Ca₃Zr₂O₇, as a (001) film under biaxial strain: the strain changes"], "method": "Plane-wave PAW DFT in VASP 6.6.1 (a patched build, r10 and r13), at 0 K and without spin, in a neutral periodic cell, Ca₆Zr₄O₁₄. It has a cutoff of 600 eV, mostly the GW potentials, a correction for Pulay stress, and 16 k-points, moved a quarter of a step off Γ. The learned potential PET-MAD searched for distortions from 33 shaken starts, and PBEsol relaxed its lowest minimum. Each functional relaxed the atoms and the lattice itself, and went on downhill wherever a vibration at Γ was unstable, alone or with a strain, whose stiffness was taken from the learned potential. So only distortions with this cell's period were tried. The film is a bulk cell with no surfaces, which can stretch and shear out of its plane. Its strain is counted from the stress-free cell's lattice in the same functional, made tetragonal at its own volume, and is positive in tension. Force constants are by central differences: along all 69 directions in PBEsol, and along the soft and polar ones (13 in r²SCAN+rVV10 and 13 in the LDA) in the others, with PBEsol's between the rest. Optical permittivities and Born charges are by perturbation theory, which VASP doesn't have for meta-GGAs. So each permittivity that is labelled r²SCAN+rVV10 has that functional's structure and forces, but PBEsol's optical part and Born charges on that structure. For fields of 1 MV/cm, the atoms are relaxed at fixed strain under the field's forces on their zero-field Born charges, with the symmetry that the field leaves. Gaps are on a finer mesh through Γ. A hybrid's is for the r²SCAN+rVV10 structure, as PBEsol's gap there plus the hybrid's change from it on a coarse mesh. The dielectric-dependent hybrid is PBE0 with its share of exact exchange set to 1 over PBEsol's mean optical permittivity there. In the LDA the force constants and the relaxations in a field have a real-space grid twice as fine as the structure's, since the force on Zr is sensitive to it.", "definitions": "Permittivities are relative and at fixed strain, for one domain with classical ions at 0 K, and have no part from moving walls, hopping defects or carriers. a, b and c are the conventional axes of the ideal Ruddlesden–Popper structure, as this cell deforms them. Where it shears them, values along a, b and c are along the three perpendicular directions that lie nearest to them. A mean is a third of the trace. A numerical range is for every force constant being 0.1 eV/Å² stiffer or softer, and a permittivity is given as over a value where a direction that carries a dipole is too flat to resolve. The permittivity between two fields is the change in electric displacement over the change in field, each applied to the relaxed cell. An axis's soft mode is the lowest transverse vibration that gives at least a tenth of the ions' permittivity along it, or else the one that gives most. Where several give about a tenth, a slight change in the forces can change which that is. Even with no strain, a film's plane can split equal vibrations, and so their share. A negative frequency is an imaginary one. A polar distortion is one that allows a polarisation which the ions on their ideal sites wouldn't, and may be only a dopant's off-centring. Shifts are from the nearest ideal sites, less the anions' mean shift. Their polarisation has no part from the electrons, and includes that of the atoms that move around a dopant or vacancy, which isn't ferroelectricity. Space groups hold within 0.012 Å, and coordinations are Hoppe's effective ones. A cell's framework is the bonds of the cations on Zr's sites, up to 1.3 times each one's mean length. The cell counts as its phase while it keeps most of the ideal framework's bonds, gains few others, and keeps roughly its shape, so it may be tilted, distorted, or rebuilt around a dopant.", "known_errors": ["Against measurements, where the first method is judged by marks that were set beforehand. In these checks alone, a cell with any polar distortion counts as having a 1/ε of 0, since none of the measured crystals is ferroelectric.", "1/ε of zirconates, hafnates, scandates and like perovskites at room temperature, in r²SCAN+rVV10, PBEsol and the LDA: 22 values are off by a mean 10%, 13% and 11%, or with signs −2.5%, −8% and −2.3% (mark 20%). That passes.", "1/ε between undoped oxides or their axes, in r²SCAN+rVV10, PBEsol and the LDA: 20 changes are off by 23%, 24% and 26% of their mean size (mark 50%); the sign is right in 20, 20 and 20 of 20 (mark 80%). That passes. Scored again afterwards, with each polar cell's own permittivity: 20 changes are off by 24%, 26% and 26% of their mean size; the sign is right in 20, 19 and 20 of 20.", "Anatase's soft mode under strain, with no measurement on strained rutile, in r²SCAN+rVV10, PBEsol and the LDA: 3 changes are off by 113%, 121% and 62% of their mean size (mark 50%); the sign is right in 3, 3 and 3 of 3 (mark 100%). That misses.", "The permittivity in a field has no check against measurements for such oxides.", "Undoped oxides' soft modes at room temperature, in r²SCAN+rVV10, PBEsol and the LDA: 11 values are off by a mean 17%, 27% and 15%, or with signs −14%, −27% and −9% (mark 15%). That misses.", "Lattice constants from rutile to RuO₂, IrO₂ and SnO₂, in r²SCAN+rVV10, PBEsol and the LDA: 6 changes are off by 10%, 17% and 16% of their mean size (mark 20%); the sign is right in 6, 6 and 6 of 6 (mark 100%). That passes.", "Undoped oxides' lattice constants at room temperature, in r²SCAN+rVV10, PBEsol and the LDA: 12 values are off by a mean 0.2%, 0.3% and 1.2%, or with signs −0.2%, −0.3% and −1.2% (mark 0.5%). That passes.", "Undoped oxides' optical permittivity, which for the first method is PBEsol's on its structure, in r²SCAN+rVV10, PBEsol and the LDA: 7 values are off by a mean 15%, 16% and 15%, or with signs 15%, 16% and 15% (mark 10%). That misses.", "Undoped oxides' gaps, mostly optical ones, in HSE06, the dielectric-dependent hybrid, r²SCAN+rVV10, PBEsol and the LDA: 18 values are off by a mean 8%, 6%, 29%, 42% and 40%, or with signs −2.6%, 3.0%, −29%, −42% and −40% (mark 10%); 11 changes are off by 38%, 20%, 38%, 48% and 43% of their mean size (mark 50%); the sign is right in 10, 11, 10, 9 and 10 of 11 (mark 80%). That passes.", "A ferroelectric cell's permittivity is that of one frozen domain. So a dopant or strain that makes it more polar can lower it here, and yet raise it at room temperature, by bringing the Curie point nearer. No such permittivity has a check against measurements.", "A finer k-mesh moved a soft mode's force constant by up to 0.1 eV/Å² in rutile, anatase and SrTiO₃, which is about 3% of a permittivity of 100, and 30% of one of 1,000. Equivalent axes can differ by as much. Four cases were repeated whole on finer meshes, which moved their gaps by under 1%.", "In the first 63 repeats in Quantum ESPRESSO, with other potentials, PBEsol's 1/ε differed by a median 3%. Soft crystals differed more: KTaO₃'s permittivity was about 330 here and 2,500 there, and BaO's 109 and 75.", "The learned potential slightly favours polar forms. Of the first 135 cells that were searched again from another seed, two ended lower, by 1 and 4 meV per formula unit. "], "doubts": ["Some of these results are doubtful; see the notes after them."], "static_permittivity_normal_to_the_film": {"r²SCAN+rVV10": 19.7, "PBEsol": 21.3}, "static_permittivity_along_a_b_c": {"r²SCAN+rVV10": [32.9, 32.9, 19.7], "PBEsol": [36.6, 36.6, 21.3]}, "mean_static_permittivity": {"r²SCAN+rVV10": 28.5, "PBEsol": 31.5}, "principal_static_permittivities": {"r²SCAN+rVV10": [19.7, 32.5, 33.4], "PBEsol": [21.3, 35.6, 37.6]}, "optical_permittivity_along_a_b_c": {"PBEsol on the r²SCAN+rVV10 structure": [4.4, 4.4, 4.27], "PBEsol": [4.4, 4.4, 4.26]}, "normal to the film": {"static_permittivity's_numerical_range": {"r²SCAN+rVV10": [19.1, 20.4], "PBEsol": [20.5, 22.4]}, "permittivity_between_fields_of_±1_MV_per_cm": {"r²SCAN+rVV10": 19.6, "PBEsol": 21.3}, "polarisation_gained_in_each_field_uC_per_cm2": {"r²SCAN+rVV10": [1.64, 1.64], "PBEsol": [1.8, 1.8]}, "energy_stored_in_each_field_J_per_cm3": {"r²SCAN+rVV10": [0.82, 0.82], "PBEsol": [0.9, 0.9]}}, "its_share_of_the_ions'_permittivity": {"r²SCAN+rVV10": [0.19, 0.19, 0.15], "PBEsol": [0.12, 0.12, 0.19]}, "the_cell's_lowest_and_highest_optical_vibration_per_cm": {"PBEsol": [85, 718]}, "gap_eV": {"r²SCAN+rVV10": 4.43, "PBEsol": 3.88, "HSE06": 5.55, "dielectric-dependent hybrid": 6.1}, "dielectric-dependent_hybrid's_share_of_exact_exchange": 0.229, "space_group": {"r²SCAN+rVV10": "Cmc2_1, with a polar distortion", "PBEsol": "Cmc2_1, with a polar distortion", "LDA": "Cmc2_1, with a polar distortion"}, "a_b_c_A": {"r²SCAN+rVV10": [4.111, 4.111, 19.45], "PBEsol": [4.103, 4.103, 19.405]}, "angles_deg": {"r²SCAN+rVV10": [90.0, 90.0, 90.0], "PBEsol": [90.0, 90.0, 90.0]}, "volume_per_formula_unit_A3": {"r²SCAN+rVV10": 164.39, "PBEsol": 163.34}, "mean_polar_shift_of_Zr_along_a_b_c_A": {"r²SCAN+rVV10": [0.052, -0.052, 0.0], "PBEsol": [0.054, -0.054, 0.0]}, "polarisation_of_the_ions'_shifts_by_formal_charges_uC_per_cm2": {"r²SCAN+rVV10": 15.6, "PBEsol": 16.1}, "mean_angle_at_the_anions_that_join_octahedra_deg": {"r²SCAN+rVV10": 147.3, "PBEsol": 147.2}, "as_a_film": {"normal_along_a_b_c": [0.0, 0.0, 1.0], "mean_stress_in_the_plane_GPa": {"r²SCAN+rVV10": 5.2, "PBEsol": 5.1}, "energy_over_the_stress-free_cell_meV_per_formula_unit": {"r²SCAN+rVV10": 135.8, "PBEsol": 131.1}}, "what_explains_them_in_r²SCAN+rVV10": {"by_element": {"Ca": {"mean_bond_A": 2.41, "shortest_bond_A": 2.244, "coordination": 5.7, "largest_shift_A": 0.41, "mean_PBEsol_born_charge_along_a_b_c_e": [2.37, 2.37, 2.48]}, "Zr": {"mean_bond_A": 2.113, "shortest_bond_A": 2.057, "coordination": 5.9, "largest_shift_A": 0.15, "mean_PBEsol_born_charge_along_a_b_c_e": [5.7, 5.7, 5.22]}, "O": {"largest_shift_A": 0.7, "mean_PBEsol_born_charge_along_a_b_c_e": [-2.64, -2.64, -2.56]}}, "framework's_bonds": {"ideal": 24, "lost": 0, "new": 0}, "valence_edge": {"over_the_mean_potential_at_the_oxygen_cores_eV": 121.37, "elements'_shares": {"O": 0.95}}, "conduction_edge": {"over_the_mean_potential_at_the_oxygen_cores_eV": 125.81, "elements'_shares": {"Zr": 0.83, "Ca": 0.11, "O": 0.06}}}, "changes": {"from": "Ruddlesden–Popper Ca₃Zr₂O₇, as a (001) film at 0% biaxial strain", "1000 over the static permittivity normal to the film": {"r²SCAN+rVV10": 4.8, "PBEsol": 4.6, "methods_agree_on_the_sign": "yes"}, "1000 over the mean static permittivity": {"r²SCAN+rVV10": -5.0, "PBEsol": -5.1, "methods_agree_on_the_sign": "yes"}, "the permittivity between fields of ±1 MV/cm normal to the film": {"r²SCAN+rVV10": -2.1, "PBEsol": -2.4, "methods_agree_on_the_sign": "yes"}, "the gap, in eV": {"r²SCAN+rVV10": -0.12, "PBEsol": -0.12, "HSE06": -0.12, "dielectric-dependent hybrid": -0.12, "methods_agree_on_the_sign": "yes"}}, "r²SCAN+rVV10_structure": {"cell_A": [[4.111, 4.111, 0.0], [4.111, -4.111, 0.0], [-2.056, -2.056, -9.725]], "fractional_positions": {"Ca": "0.2079 0.5525 0.3839; 0.0088 0.4546 0.0000; 0.6760 0.0525 0.3839; 0.2921 0.0525 0.6161; 0.4912 0.9546 0.0000; 0.8240 0.5525 0.6161", "Zr": "0.3996 0.5031 0.7952; 0.1004 0.0031 0.2048; 0.8956 0.0031 0.7952; 0.6044 0.5031 0.2048", "O": "0.2185 0.1981 0.8401; 0.1215 0.6981 0.8401; 0.1956 0.4526 0.5953; 0.3785 0.1981 0.1599; 0.6749 0.2965 0.7528; 0.3044 0.9526 0.4047; 0.8997 0.9526 0.5953; 0.8909 0.0397 0.0000; 0.2815 0.6981 0.1599; 0.5779 0.7965 0.7528; 0.8251 0.7965 0.2472; 0.9221 0.2965 0.2472; 0.6003 0.4526 0.4047; 0.6091 0.5397 0.0000"}}, "notes_on_the_results": {"doubts": ["In PBEsol the cell is polar, so its permittivity may be a frozen ferroelectric's, and far from that at room temperature."]}, "run_times": ["a search with the learned potential PET-MAD, 2 runs (24 atoms): 70 to 125 s each on 16 vCPUs (AMD EPYC, Intel Xeon).", "PBEsol relaxation in VASP, 4 runs (24 atoms): 153 to 237 s each on 16 vCPUs (AMD EPYC, Intel Xeon).", "PBEsol forces on displaced atoms in VASP, 8 runs (24 atoms): 522 to 867 s each on 16 vCPUs (AMD EPYC, Intel Xeon).", "r²SCAN+rVV10 relaxation in VASP, 2 runs (24 atoms): 1,107 to 1,293 s each on 16 vCPUs (AMD EPYC).", "PBEsol permittivity and Born charges by perturbation theory in VASP, 3 runs (24 atoms): 1,180 to 1,425 s each on 16 vCPUs (AMD EPYC, Intel Xeon).", "r²SCAN+rVV10 forces on displaced atoms in VASP, 9 runs (24 atoms): 363 to 1,127 s each on 16 vCPUs (AMD EPYC, Intel Xeon).", "r²SCAN+rVV10 relaxation under constant forces in VASP (24 atoms): 821 s on 16 vCPUs (AMD EPYC).", "r²SCAN+rVV10 levels on a fine mesh in VASP (24 atoms): 249 s on 16 vCPUs (AMD EPYC).", "PBEsol relaxation under constant forces in VASP (24 atoms): 209 s on 16 vCPUs (Intel Xeon).", "PBEsol levels on a fine mesh in VASP, 3 runs (24 atoms): 91 to 205 s each on 16 vCPUs (AMD EPYC, Intel Xeon).", "LDA relaxation in VASP, 2 runs (24 atoms): 191 to 314 s each on 16 vCPUs (Intel Xeon).", "LDA forces on displaced atoms in VASP, 5 runs (24 atoms): 139 to 822 s each on 16 vCPUs (AMD EPYC, Intel Xeon).", "LDA permittivity and Born charges by perturbation theory in VASP (24 atoms): 1,078 s on 16 vCPUs (AMD EPYC).", "LDA relaxation under constant forces in VASP (24 atoms): 329 s on 16 vCPUs (AMD EPYC).", "LDA levels on a fine mesh in VASP (24 atoms): 135 s on 16 vCPUs (Intel Xeon).", "HSE06 single point in VASP, 2 runs (24 atoms): 681 to 860 s each on 32 vCPUs (AMD EPYC, Intel Xeon).", "dielectric-dependent hybrid single point in VASP (24 atoms): 1,416 s on 32 vCPUs (AMD EPYC)."]}